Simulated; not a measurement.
{"series": "Interstitial B at the dislocations of Si", "what_changes": "the dislocation", "about": "These values are gathered from the members' own records, and the series may have further members that aren't given here. A pair of members is compared in the methods that have both. The methods disagree on it if two put it in opposite orders, each by more than any stated margin, and it's otherwise too close to tell if one is within that margin. Signs are counted likewise. A percentage is null where the mean size is within the margin. Agreement between methods doesn't show that they're right.", "quantities": [{"quantity": "the binding energy at the best place found, with the Fermi level at mid-gap unless a note says otherwise, in eV (positive for attraction)", "methods_and_checks": ["Plane-wave PAW DFT, on periodic arrays of dislocations 1 to 4 nm apart. r²SCAN relaxed the structures, and the other methods are single points. This kind of calculation missed its small check against measurements. In Si, r²SCAN binds neutral O 44% and neutral B 90% more strongly than measured, and neutral Au 53% more weakly, though measurements average over sites. A weaker check of sites, mostly against images of nitride alloys, passed with 9 of 10: in eight cases in GaN, AlN and diamond (four from one experiment) r²SCAN puts the solute on the observed side of the core, as its size alone would, and in GaN it picks the dislocation that gathers more Al, but not the one that gathers more Mg. Binding energies in other hosts, and the charge levels, are unchecked."], "members": [{"member": "30° Shockley partial", "note": "Its charge is 0 at the core and +1 in the perfect crystal.", "r²SCAN": 1.06, "HSE06": 0.96, "dielectric-dependent r²SCAN hybrid": 1.11}, {"member": "90° Shockley partial (double period)", "note": "Its charge is 0 at the core and +1 in the perfect crystal. Its record lists doubts.", "r²SCAN": 2.01, "HSE06": 1.94, "dielectric-dependent r²SCAN hybrid": 2.11}, {"member": "90° Shockley partial (single period)", "note": "Its charge is 0 at the core and +1 in the perfect crystal.", "r²SCAN": 2.1, "HSE06": 2.03, "dielectric-dependent r²SCAN hybrid": 2.2}, {"member": "Frank partial of interstitial type", "note": "Its charge is −1 at the core and +1 in the perfect crystal.", "r²SCAN": 2.24, "HSE06": 2.2, "dielectric-dependent r²SCAN hybrid": 2.32}, {"member": "Frank partial of vacancy type", "note": "Its charge is −1 at the core and +1 in the perfect crystal.", "r²SCAN": 2.3, "HSE06": 2.24, "dielectric-dependent r²SCAN hybrid": 2.37}, {"member": "perfect 60° dislocation (glide set)", "note": "Its charge is −1 at the core and +1 in the perfect crystal. In r²SCAN the clean cell would itself take up charge at that Fermi level, so the neutral line isn't the true reference there.", "r²SCAN": 2.3, "HSE06": 2.19, "dielectric-dependent r²SCAN hybrid": 2.33}, {"member": "perfect screw dislocation (glide set)", "note": "Its charge is −1 at the core and +1 in the perfect crystal.", "r²SCAN": 2.3, "HSE06": 2.19, "dielectric-dependent r²SCAN hybrid": 2.32}], "agreement": {"margin": 0.03, "all methods": {"on_each_member's_sign": {"agree": 7, "disagree": 0}, "on_each_pair's_order": {"agree": 16, "disagree": 0, "too_close_to_tell": 5}}, "HSE06 against r²SCAN": {"on_each_member's_sign": {"agree": 7, "disagree": 0}, "on_each_pair's_order": {"agree": 16, "disagree": 0, "too_close_to_tell": 5}, "mean_difference": -0.08, "mean_absolute_difference_as_percent_of_the_mean_size": 3.9, "mean_absolute_difference_in_changes_between_members_as_percent_of_their_mean_size": 7.6}, "dielectric-dependent r²SCAN hybrid against r²SCAN": {"on_each_member's_sign": {"agree": 7, "disagree": 0}, "on_each_pair's_order": {"agree": 16, "disagree": 0, "too_close_to_tell": 5}, "mean_difference": 0.0643, "mean_absolute_difference_as_percent_of_the_mean_size": 3.1, "mean_absolute_difference_in_changes_between_members_as_percent_of_their_mean_size": 9.1}}}]}